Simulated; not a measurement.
{"formula": "RhCuAuZn", "space_group": "Pmmm", "property": "orbital make-up of the electronic states", "method": {"name": "r²SCAN, with Löwdin's projections of the states", "program": "our DFT code", "known_error": "In our tests on 61 crystals, our DFT code and VASP agreed within 0.05 eV on a centre and 1 point on a share nine times in ten, but another choice of orbitals often changes a share by 10 to 60% of itself, and typically moves a centre by 0.1 eV, or by 0.3 for an early metal's d and 0.7 for a metal's p."}, "notes": ["Our DFT code projects the states on free atoms' orbitals, made orthogonal by Löwdin's method, and our own script averages over energy, so counts and shares are approximate.", "A shell's centre is the mean energy of the middle 80% of its filled states, over all its element's atoms, and its marks are the means around their 10% and 90% points. Its count includes its share of the bonds, so a formally empty shell has one too.", "In our tests against measurement (in arXiv:1505.05245 and arXiv:2007.11150), r²SCAN put the d states of Zn and Cd 1.6 to 3.2 eV too high.", "Energies are from the Fermi level, and states are counted down to −12 eV, or −17 for Zn 3d. A shell may have gaps between its marks, so its centre is a mean and needn't be a level. Weight in a distant band can pull a mark far out, and the centre too.", "Densities of states are of both spins, and are converged to about 5%, except beside narrow peaks and in dips. Those at the Fermi level are averaged over about 0.1 eV, so beside a steep edge they take in its tail.", "The rest of the states lies in shells that aren't named, such as most elements' outer s, or in no orbital, as between the atoms. Most metals' empty p shells aren't projected on, so their neighbours' counts and shares take in part of that weight.", "These states are calculated without spin–orbit coupling, which would split Au 5d."], "values": {"filled_shells": {"Rh 4d": {"electrons_per_atom": 8.7, "centre_eV": -1.87, "lower_mark_eV": -4.8, "upper_mark_eV": -0.5}, "Cu 3d": {"electrons_per_atom": 9.8, "centre_eV": -2.32, "lower_mark_eV": -4.0, "upper_mark_eV": -1.1}, "Au 5d": {"electrons_per_atom": 9.7, "centre_eV": -4.83, "lower_mark_eV": -6.4, "upper_mark_eV": -2.2}, "Zn 3d": {"electrons_per_atom": 10.0, "centre_eV": -7.13, "lower_mark_eV": -7.5, "upper_mark_eV": -6.0}}, "states_at_the_fermi_level_per_eV_per_atom": 0.55, "mean_states_per_eV_per_atom_in_ranges_from_the_fermi_level": {"−1.5 to 0 eV": 1.29, "−0.3 to 0 eV": 0.59, "0 to 0.3 eV": 0.39, "0 to 1.5 eV": 0.24}, "shares_at_the_fermi_level_percent": {"Rh 4d": 59, "Cu 3d": 11, "Au 5d": 6, "the rest": 23}, "states_at_the_fermi_level_per_eV_per_atom_of_its_element": {"Rh 4d": 1.29, "Cu 3d": 0.25, "Au 5d": 0.13, "Zn 3d": 0.01}}, "structure": {"cell": {"a": 3.489, "b": 3.906, "c": 4.095}, "sites": [["Rh", "1a", 0, 0, 0], ["Cu", "1d", 0.5, 0, 0.5], ["Au", "1g", 0, 0.5, 0.5], ["Zn", "1f", 0.5, 0.5, 0]], "relaxed_in": "r²SCAN", "starting_structure": "a calculated one from the Alexandria database"}, "ground_state": {"method": "r²SCAN", "program": "our DFT code", "energy_above_hull_meV_per_atom": 37, "magnetic_order": "none"}, "notes_on_the_results": {"notes": ["Within 1.5 eV of the Fermi level the density of states, per eV and atom and averaged over about 0.1 eV, is highest (2.42) at −1.45 eV. It stays above half of that from −1.63 to −0.83 eV, which reaches beyond those 1.5 eV. Within 1.5 eV of the Fermi level it is lowest (0.16) at +0.90 eV."]}, "run_times": {"this_property": ["Our DFT code, r²SCAN single point with density of states (4 atoms, 810 k-points, 5,168-point k-mesh for the density of states): 43 s on 4 vCPUs (AMD EPYC)."]}}